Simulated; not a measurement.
{"formula": "NaSc(SeO3)2", "space_group": "Pnma", "property": "band gap under pressure", "method": {"name": "r²SCAN, from cells of slightly less and more volume with the shape and atoms relaxed, at 0 K", "program": "dft", "known_error": "In our tests of r²SCAN on nine mostly stiff crystals without moments, the gap's dE/d ln V was on average 1.0 eV from the measured one and its dE/dP 7 meV per GPa, though a soft crystal's error per GPa can be many times that."}, "notes": ["The remaining notes are on the crystal's structure and ground state.", "The gap in r²SCAN is typically 20 to 30% too narrow, by our tests."], "caution": "Some of these results are doubtful; see the notes after them.", "values": {"gap_slope_with_pressure_meV_per_GPa": -22.5, "gap_slope_with_log_volume_eV": 1.04, "least_direct_gap_slope_with_log_volume_eV": 0.15, "hydrostatic_bulk_modulus_GPa": 46.2}, "structure": {"cell": {"a": 12.793, "b": 5.497, "c": 8.149}, "sites": [["Na", "4c", 0.1073, 0.25, 0.0129], ["Sc", "4c", 0.4008, 0.25, 0.2008], ["Se", "4c", 0.2081, 0.25, 0.4952], ["Se", "4c", 0.4293, 0.25, 0.7826], ["O", "4c", 0.336, 0.25, 0.4383], ["O", "4c", 0.476, 0.25, 0.9766], ["O", "8d", 0.0037, 0.5131, 0.1974], ["O", "8d", 0.2102, 0.0079, 0.625]], "relaxed_in": "r²SCAN", "starting_structure": "a measured one from the Crystallography Open Database"}, "ground_state": {"method": "r²SCAN", "program": "dft", "energy_above_hull_meV_per_atom": 0, "band_gap_eV": 4.32, "magnetic_order": "none"}, "notes_on_the_results": {"notes": ["With 2% less and more volume (steps of 0.02 in ln V), and the shape and atoms relaxed, the pressure changes by +0.97 and −0.88 GPa, which is a bulk modulus of 46.2 GPa. Each 1% of volume changes a by 0.51%, b by 0.14% and c by 0.35%.", "The r²SCAN gap changes by −23 meV when squeezed and by +19 meV when stretched, so dE/d ln V is 1.04 eV and dE/dP is −22.5 meV per GPa.", "The least direct gap changes by −4 meV when squeezed and by +2 meV when stretched, so its dE/d ln V is 0.15 eV and its dE/dP is −3.3 meV per GPa.", "Its elastic constants didn't settle whether the structure is mechanically stable, and these results are for it with its symmetry kept.", "A slope of under 1 eV in the volume is within the method's error, so even its sign is unsure."]}, "run_times": {"this_property": ["r²SCAN relaxation in a fixed cell, 6 runs (40 atoms, 105 k-points): from 20 s (3 steps) to 1.8 min (6 steps) on 16 vCPUs, summing to 6.5 min.", "r²SCAN single point with band energies, 3 runs (40 atoms, bands at 28 k-points): from 10 s to 34 s (both of those: 24 k-points) on 16 vCPUs, summing to 70 s.", "Together these used 2.1 vCPU-hours."]}}